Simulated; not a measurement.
{"what": "the Ti 2p and O 1s XPS lines at a defect", "defect": "a vacancy of N", "place": "in the electrode's outer plane at interface 1", "stack": "monoclinic HfO₂(010) between TiN(001) electrodes with 3.7 more O per nm²", "series": ["XPS lines: The electrode's outermost N site at interface 1, in a stack of monoclinic HfO₂(010) between TiN(001) electrodes with 3.7 more O per nm², by what takes it", "XPS lines: A vacancy of N, in a stack of monoclinic HfO₂(010) between TiN(001) electrodes with 3.7 more O per nm², by its depth"], "model": "The clean cell has 296 atoms and an area of 107 Å², with sides of 10.6 and 10.7 Å. It repeats the electrode and the oxide with no vacuum, so it's a shorted capacitor with two interfaces, whose outer planes of metal are 21.8 Å apart. The electrode is 5 atomic planes of rock-salt TiN(001). It's strained by +2.5% and −3.0% in the plane, to fit the oxide, which has r²SCAN's lattice. The oxide has 4 O atoms beyond its formula for each interface. From interface 1 to 2, its planes of 8 cations have 12, 16, 16, 16, 16, 16, 16 and 12 O atoms before, between and after them. The learned potential PET-MAD annealed its faces from 2200 K, with springs that kept the electrode whole and the layers from mixing. r²SCAN took the lowest of 3 such stacks, tried 14 local disturbances on it (none of the last round lowered it by over 0.06 eV), and relaxed its atoms and period. It is one model, and a real interface has many structures. ", "method": "XPS binding energies by ΔSCF in VASP 6.6.1, with plane waves to 420 eV and PAW potentials, in the meta-GGA r²SCAN, the meta-GGA LAK and the GGA PBEsol, each self-consistent. A binding energy is the total energy with one core electron taken from one atom, less the ground state's, with the atoms held. The valence electrons relax about the hole. The hole is spherical and has no spin, and the other core electrons are frozen, so there are no multiplets, spin–orbit splittings, satellites or widths. The structures were relaxed beforehand in our DFT code's r²SCAN. The runs have the one k-point (¼, ¼, 0), 0.2 eV of Gaussian smearing and no spin. The electron goes to the Fermi level, so the cell stays neutral. The hole's periodic images are removed by this study's own model of a Gaussian charge between grounded plates, with the oxide's calculated optical permittivity. The metal's electrons screen the hole, partly on its own atom, whose gain is counted in the bands within about 1 eV of the Fermi level. Holes are made only in the metal and within about 5.5 Å of it, since in so small a cell a further one and its images can pull the oxide's conduction band down to the Fermi level. The defect has the lowest form that a search found near its site, from starts that were built by rule or proposed by learned potentials. It's named as it was built, and its bonds show what it became. Only a few of the added and near atoms have a hole. Most near ones were picked for a bond to an added atom or for the largest change of their potential in our DFT code, so they aren't typical. The Fermi level sets its charge. Its own images are removed by that model too, with the static permittivity and a charge that is fitted to the far atoms' levels. The PAW files are Hf_sv_GW, N, O and Ti_sv. Where mixing didn't settle, a run went on by direct minimisation, and any error from FEXCP is that first try's.", "known_errors": "Against measurements, this study's HSE06 values (r²SCAN's at metals) were off on average by 0.32 eV (28.4%) in 55 shifts of atoms at interfaces or defects (with the right sign in 50 of the 51 of 0.3 eV or more), 0.33 eV (12.1%) in 16 shifts between layers (with the right sign in 16 of the 16 of 0.3 eV or more) and 0.42 eV (42% of a typical shift of 1 eV) in 38 lines counted from another element's or from a metal's Fermi level. Our marks are 25% with nine right signs in ten for each of the first two groups, and 0.5 eV for the third. By those, the first misses. Without GeO₂'s values, whose miss led us to change Ge's PAW file, the first group was 0.29 eV (26.6%) off, and the first misses. 49 more measured values have no calculated one. A measured peak's assignment to a bonding is itself often inferred, and some were measured on another shell, as Ga's and Ge's 3d. Of the shifts in the first two groups, O's 12 were 0.50 eV (32.1%) off. As a test of the frozen core, HSE06's shifts between gas molecules were set against all-electron ΔSCF in PySCF: Ti 2p was, in one shift, 0.29 eV (7%) too large; O 1s was, on average over 15 shifts, 0.02 eV (1%) off. The oxide's binding energies include this model's interface dipole, and are probably too high: against 18 measurements, such stacks' barriers for electrons in our DFT code's HSE06 were 0.8 eV off on average (25%) with oxidised interfaces and 1.3 eV (42%) with stoichiometric ones, mostly too low. In r²SCAN, in two stacks on Ru, a 4 × 4 mesh of k-points lowered the metal's line by 0.12 to 0.13 eV, which can be most of a metal atom's shift, and six of the oxide's by up to 0.06 eV (6% of a shift of 1 eV). In four stacks, twice the area moved eight of the oxide's lines by −0.07 to +0.12 eV. It raised most those whose hole draws part of an electron into the oxide, as happens where the barrier is low. ", "conventions": "A shift is positive where the binding energy is higher, and counts from a layer's mean line in the clean stack: Ti 2p from that of the electrode and O 1s from that of the monoclinic HfO₂(010). A mean line is that of the layer's regular inner atoms, with their mean initial state and the mean screening of up to three of them. In the oxide they are those 3 to 5.5 Å from the metal, which screens them more than it would a thick film, and so unevenly that this zero is uncertain by a few tenths of an eV. A shift's initial-state part is that of the core's Kohn–Sham level in the ground state, and its final-state part is the rest, which comes from how the hole is screened. Each binding energy is calculated as a difference from the same line in a gas, and put on an absolute scale by the measured Ti 2p₃/₂ at 465.4 eV in TiCl₄ (as given in Kahk, Faraday Discuss., 236, 364, 2022) and O 1s at 539.9 eV in H₂O (as given in Huang, J. Chem. Theory Comput., 20, 7990, 2024). A shift uses no measured value. Bader charges are our DFT code's, in r²SCAN, without the hole. Atoms keep their numbers in the clean stack. A depth counts from the plane that divides two layers, which an interface's own atoms can lie on either side of. Added atoms follow the last. A change is an atom's binding energy with the defect, less its own in the clean stack. Places in Å count from the defect's centre, with z across the layers.", "mean_lines_of_the_clean_stack": [{"line": "Ti 2p", "layer": "electrode", "inner_atoms": 12, "of_which_a_hole_counts_in_the_mean": 1, "shift_eV": "the zero", "Ti 2p₃/₂ binding energy from the Fermi level, eV": {"r²SCAN": 454.97, "LAK": 454.84, "PBEsol": 455.43}, "standard_deviation_of_their_initial_state_shifts_in_PBEsol_eV": 0.02}, {"line": "O 1s", "layer": "monoclinic HfO₂(010)", "inner_atoms": 32, "of_which_a_hole_counts_in_the_mean": 3, "shift_eV": "the zero", "O 1s binding energy from the Fermi level, eV": {"r²SCAN": 530.87, "LAK": 530.89, "PBEsol": 530.91}, "standard_deviation_of_their_initial_state_shifts_in_PBEsol_eV": 0.19, "part of the line that is screening by the other layers, in the continuum model, eV": -0.27}], "the_same_atoms_in_the_clean_stack": [{"atom": "Ti118", "place": "in the electrode's outer plane at interface 1", "bonds_angstrom": {"O123": 1.978, "N102": 2.065, "N106": 2.08, "N107": 2.12, "N88": 2.154, "N116": 2.189}, "bader_charge": 2.02, "Ti 2p shift, eV": {"r²SCAN": 0.77, "LAK": 0.82, "PBEsol": 0.64}, "parts_of_PBEsol's_shift_eV": {"initial_state": 0.64, "final_state": 0.0}, "Ti 2p₃/₂ binding energy from the Fermi level, eV": {"r²SCAN": 455.74, "LAK": 455.66, "PBEsol": 456.07}}, {"atom": "O292", "place": "2.1 Å into the monoclinic HfO₂(010) from the electrode's outer plane at interface 1", "bonds_angstrom": {"Ti119": 1.94, "Hf130": 2.119, "Hf134": 2.237}, "bond_angles_degrees": [99, 119, 122], "bader_charge": -1.3, "O 1s shift, eV": {"r²SCAN": -0.56, "LAK": -0.54, "PBEsol": -0.54}, "parts_of_PBEsol's_shift_eV": {"initial_state": 0.06, "final_state": -0.6}, "O 1s binding energy from the Fermi level, eV": {"r²SCAN": 530.32, "LAK": 530.35, "PBEsol": 530.37}, "its_gain_of_electrons_with_the_hole_in_r²SCAN": 0.0}], "with_the_defect": [{"place": "in the electrode's outer plane at interface 1", "new_bonds_angstrom": {"N116–Hf130": 2.6, "Hf129–O292": 2.82}, "broken_bonds_angstrom": {"Hf130–O149": 3.11}, "atoms_with_a_hole": [{"atom": "Ti118", "which": "2.2 Å from the defect's centre", "place": "in the electrode's outer plane at interface 1", "bonds_angstrom": {"N102": 1.942, "O123": 1.95, "N106": 2.083, "N88": 2.134, "N116": 2.147}, "bader_charge": 1.84, "Ti 2p shift, eV": {"r²SCAN": 0.45, "LAK": 0.51, "PBEsol": 0.32}, "parts_of_PBEsol's_shift_eV": {"initial_state": 0.25, "final_state": 0.07}, "Ti 2p₃/₂ binding energy from the Fermi level, eV": {"r²SCAN": 455.42, "LAK": 455.34, "PBEsol": 455.75}, "change_eV": {"r²SCAN": -0.32, "LAK": -0.31, "PBEsol": -0.32}, "parts_of_PBEsol's_change_eV": {"initial_state": -0.4, "final_state": 0.08}}, {"atom": "O292", "which": "3.1 Å from the defect's centre", "place": "2.1 Å into the monoclinic HfO₂(010) from the electrode's outer plane at interface 1", "bonds_angstrom": {"Ti119": 1.965, "Hf130": 2.101, "Hf134": 2.249, "Hf129": 2.817}, "bader_charge": -1.33, "O 1s shift, eV": {"r²SCAN": -0.38, "LAK": -0.37, "PBEsol": -0.36}, "parts_of_PBEsol's_shift_eV": {"initial_state": 0.21, "final_state": -0.57}, "O 1s binding energy from the Fermi level, eV": {"r²SCAN": 530.5, "LAK": 530.52, "PBEsol": 530.55}, "its_gain_of_electrons_with_the_hole_in_r²SCAN": -0.01, "change_eV": {"r²SCAN": 0.18, "LAK": 0.17, "PBEsol": 0.18}, "parts_of_PBEsol's_change_eV": {"initial_state": 0.14, "final_state": 0.04}}], "near_atoms_angstrom": {"Ti92": [-0.05, 0.03, -2.11], "Ti118": [2.2, -0.33, 0.1], "Ti111": [0.23, 2.26, 0.08], "Ti119": [-0.35, -2.24, 0.16], "Ti112": [-2.24, 0.47, 0.11], "O124": [-2.04, 0.02, 1.96], "O128": [-0.13, 2.09, 1.95], "N106": [2.27, 1.75, -0.01], "N88": [2.01, -0.36, -2.02], "N89": [-0.35, -2.06, -2.01], "N108": [-2.39, -1.68, 0.02], "N80": [-2.1, 0.45, -2.02], "N116": [1.7, -2.41, 0.16], "N79": [0.26, 2.14, -2.05], "O123": [2.34, -0.21, 2.04], "N100": [-1.8, 2.54, -0.08], "O292": [-0.21, -2.28, 2.12]}, "PBEsol's initial-state changes of the near atoms' lines, with no hole, eV": {"Ti92 2p": -0.14, "Ti118 2p": -0.4, "Ti111 2p": -0.38, "Ti119 2p": -0.39, "Ti112 2p": -0.31, "O124 1s": 0.08, "O128 1s": 0.03, "N106 1s": -0.09, "N88 1s": 0.05, "N89 1s": 0.1, "N108 1s": 0.01, "N80 1s": 0.01, "N116 1s": 0.15, "N79 1s": 0.01, "O123 1s": 0.03, "N100 1s": -0.05, "O292 1s": 0.14}}], "agreement_of_the_functionals_on_the_changes": {"margin": 0.1, "all methods": {"on_each_atom's_sign": {"agree": 2, "disagree": 0}, "on_each_pair's_order": {"agree": 1, "disagree": 0}}, "LAK against r²SCAN": {"on_each_atom's_sign": {"agree": 2, "disagree": 0}, "on_each_pair's_order": {"agree": 1, "disagree": 0}, "mean_difference": 0.0, "mean_absolute_difference_as_percent_of_the_mean_size": 4.0, "mean_absolute_difference_in_changes_between_atoms_as_percent_of_their_mean_size": 4.0}, "PBEsol against r²SCAN": {"on_each_atom's_sign": {"agree": 2, "disagree": 0}, "on_each_pair's_order": {"agree": 1, "disagree": 0}, "mean_difference": 0.0, "mean_absolute_difference_as_percent_of_the_mean_size": 0.0, "mean_absolute_difference_in_changes_between_atoms_as_percent_of_their_mean_size": 0.0}}, "median minutes for one hole on 32 CPUs, with each functional starting from the last one's orbitals": {"PBEsol": 10.8, "r²SCAN": 9.2, "LAK": 10.9}, "run_times": ["single points of the ground state in VASP, in PBEsol, then r²SCAN, then LAK, 2 runs (295 to 296 atoms): 3,055 to 3,092 s each on 32 vCPUs (AMD EPYC).", "single points with a core hole in VASP, in PBEsol, then r²SCAN, then LAK, 8 runs (295 to 296 atoms): 1,279 to 3,543 s each on 32 vCPUs (AMD EPYC, Intel Xeon)."]}